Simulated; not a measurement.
{"formula": "Bi2I4O13", "space_group": "P2_12_12_1", "property": "relaxed structure and ground state", "method": {"name": "AM05", "program": "VASP 6.6.1", "in_general": "The crystal is relaxed with density functional theory in VASP, a plane-wave PAW code, using AM05, a GGA functional, with spin. DFT starts from a learned potential's guess (PET-MAD or PET-OMat) where that lies near the starting structure, and from the starting structure too where the guess goes far. A few collinear magnetic orders are tried wherever a moment survives, and the relaxation keeps the starting symmetry unless such an order lowers it. All this is at 0 K, for perfectly ordered crystals, without zero-point energy, spin–orbit coupling, a Hubbard U or long-range dispersion forces. VASP gives the energies, forces and stresses, and our own optimiser moves the atoms and the cell, with the stress corrected for the finite cutoff.", "caveats": ["Spin–orbit coupling, which is left out, may narrow this gap. In our tests on 266 insulators with bismuth, pooled over methods from PBE and r²SCAN to hybrids and G₀W₀, it took 0.45 eV off the gap in the median, and up to 1.7."]}, "values": {"volume_Å3_per_atom": 15.99, "density_g_per_cm3": 6.2, "band_gap_eV": 3.09, "least_direct_gap_eV": 3.09, "magnetic_order": "none"}, "structure": {"cell": {"a": 5.798, "b": 12.341, "c": 16.983}, "sites": [["Bi", "4a", 0.207, 0.1504, 0.1728], ["Bi", "4a", 0.2375, 0.5135, 0.2029], ["I", "4a", 0.0606, 0.1392, 0.9694], ["I", "4a", 0.1136, 0.5515, 0.9266], ["I", "4a", 0.1801, 0.8299, 0.2392], ["I", "4a", 0.2412, 0.8318, 0.9081], ["O", "4a", 0.0179, 0.0729, 0.3956], ["O", "4a", 0.0471, 0.5062, 0.5594], ["O", "4a", 0.0446, 0.6299, 0.4264], ["O", "4a", 0.0547, 0.1745, 0.5561], ["O", "4a", 0.0671, 0.5371, 0.8198], ["O", "4a", 0.1063, 0.9512, 0.5502], ["O", "4a", 0.0903, 0.3317, 0.2005], ["O", "4a", 0.0926, 0.8473, 0.813], ["O", "4a", 0.1038, 0.294, 0.3867], ["O", "4a", 0.0815, 0.9841, 0.2235], ["O", "4a", 0.1133, 0.1479, 0.8177], ["O", "4a", 0.1356, 0.6688, 0.2651], ["O", "4a", 0.1854, 0.7217, 0.5591]], "relaxed_in": "AM05", "starting_structure": "a measured one from the Crystallography Open Database", "before_relaxation": {"space_group": "P2_12_12_1", "cell": {"a": 5.683, "b": 12.394, "c": 16.849}, "sites": [["Bi", "4a", 0.216, 0.1559, 0.175], ["Bi", "4a", 0.2277, 0.5123, 0.2027], ["I", "4a", 0.0604, 0.1405, 0.97], ["I", "4a", 0.1202, 0.547, 0.9276], ["I", "4a", 0.1887, 0.8279, 0.2353], ["I", "4a", 0.236, 0.8325, 0.9115], ["O", "4a", 0.0286, 0.0683, 0.3987], ["O", "4a", 0.0369, 0.5066, 0.5579], ["O", "4a", 0.0416, 0.632, 0.4238], ["O", "4a", 0.0634, 0.1642, 0.5576], ["O", "4a", 0.0818, 0.537, 0.8196], ["O", "4a", 0.0861, 0.9418, 0.5498], ["O", "4a", 0.0867, 0.3312, 0.2025], ["O", "4a", 0.0867, 0.8439, 0.8164], ["O", "4a", 0.0963, 0.2881, 0.3918], ["O", "4a", 0.0968, 0.9816, 0.2249], ["O", "4a", 0.1012, 0.1552, 0.8149], ["O", "4a", 0.1296, 0.6646, 0.2623], ["O", "4a", 0.1964, 0.7158, 0.5593]]}}, "measured": ["Measured at 163 K: a = 5.683 Å, b = 12.394 Å and c = 16.849 Å (Cao et al., Inorganic Chemistry, 2011; COD 4327180). The relaxed volume is 2.4% larger. In the measured cell, the relaxed fractional coordinates put every atom within 0.17 Å of its measured place."], "notes_on_the_results": {"notes": ["Relaxed Bi₂I₄O₁₃: space group P2_12_12_1, 76 atoms in the primitive cell, 15.99 Å³ per atom, 6.20 g/cm³", "Neighbours: Bi1 has 7 O at 2.24 to 2.66 Å [1 more O at 3.12 Å]. Bi2 has 8 O (5 at 2.26 to 2.40 and 3 at 2.69 to 2.97 Å). I1, I2 and I4 have 3 O at 1.82 to 1.87 Å [IO₃ trigonal pyramid]. I3 has 4 O at 1.81 to 2.05 Å. O1, O3 and O5 have 1 I at 1.84 to 1.87 Å and 1 Bi at 2.24 to 2.37 Å (I–O–Bi 119 to 141°). O2, O6 and O11 have 1 I at 1.81 to 1.82 Å and 1 Bi at 2.66 to 2.97 Å (I–O–Bi 116 to 120°). O4 and O9 have 1 I at 1.83 Å. O7, O10 and O12 have 1 I at 1.87 to 2.05 Å and 2 Bi at 2.26 to 2.40 Å. O8 has 1 I at 1.84 Å and 2 Bi at 2.65 and 2.69 Å. O13 has 1 I at 1.82 Å and 1 Bi at 2.57 Å (I–O–Bi 137°). The shortest Bi–Bi distance is 3.74 Å.", "Elemental O couldn't be calculated in AM05, so there is no formation energy.", "Magnetism: no moments survive from a start with parallel spins.", "Band gap (AM05): 3.09 eV, direct, at Γ. Spin–orbit coupling, which is left out, may narrow this gap. In our tests on 266 insulators with bismuth, pooled over methods from PBE and r²SCAN to hybrids and G₀W₀, it took 0.45 eV off the gap in the median, and up to 1.7."]}, "run_times": {"this_calculation": ["The learned potential PET-MAD, first guess at the structure, which DFT may not use (76 atoms): 23 s on 4 vCPUs (AMD EPYC).", "VASP, AM05 single point, 2 runs (76 atoms): 71 min (20 k-points) and 3.8 h (6 k-points, spin-polarised, light settings) on 32 vCPUs (AMD EPYC).", "The learned potential PET-OMat, finite-difference Hessian to precondition DFT's relaxation (76 atoms): 50 s on 4 vCPUs (Intel Xeon).", "VASP, AM05 relaxation (76 atoms, 6 k-points, 6 steps): 74 min on 32 vCPUs (AMD EPYC).", "VASP, AM05 single point with band energies (76 atoms, 8 k-points, bands at 41 k-points): 96 min on 32 vCPUs (AMD EPYC).", "Together these used 250 vCPU-hours."]}}